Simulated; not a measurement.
{"formula": "NiIrZnGa", "space_group": "F-43m", "property": "Mössbauer parameters", "of": {"nucleus": "193Ir"}, "method": {"name": "r²SCAN", "program": "dft", "known_error": "In our tests its isomer shifts missed 7 measured ones by 0.12 mm/s on average, of a range of 2.5, but none was in an alloy."}, "notes": ["The parameters are for atoms at rest. They are calculated with harder PAW data than usual. Velocities are for the γ ray of 73 keV.", "The hyperfine field rests on the calculated magnetic order, leaves out its orbital and dipolar parts, which can be as large, and isn't given as a value. It has hardly been tested at this nucleus, and may be several times off.", "The isomer shift is against Ir metal, from the density at the nucleus by a straight line that is fitted to the measured shifts of 7 sites. So few sites make the known error itself unsure, and five of them are complex ions, which we calculated in salts of our own choice.", "The values leave out spin–orbit coupling."], "caution": "The crystal's structure or ground state is in some doubt; see the notes after the results.", "values": {"sites": {"Ir": {"isomer_shift_mm_per_s": -0.37, "quadrupole_splitting_mm_per_s": 0, "contact_hyperfine_field_T": null}}}, "structure": {"cell": {"a": 5.903}, "sites": [["Ni", "4a", 0, 0, 0], ["Ir", "4b", 0.5, 0.5, 0.5], ["Zn", "4c", 0.25, 0.25, 0.25], ["Ga", "4d", 0.75, 0.75, 0.75]], "relaxed_in": "r²SCAN", "starting_structure": "a calculated one from the Alexandria database"}, "ground_state": {"method": "r²SCAN", "program": "dft", "energy_above_hull_meV_per_atom": 10, "magnetic_order": "ferromagnetic", "kind_of_order_is_decided_in_this_method": false}, "notes_on_the_results": {"notes": ["At Ir the calculation gives a contact hyperfine field of +57.8 T, counted as positive along the crystal's net spin moment.", "By Löwdin's projections, Ir's d orbitals hold 8.37 electrons. These counts move charge from anions to cations, so they compare only between sites with like neighbours, and to about 0.03 electron.", "The remaining notes are on the crystal's structure and ground state.", "The magnetic order is undecided, since the lowest states are too close to rank with confidence. DFT often gives a metal weak moments that the real one lacks, so this one's may not be real."]}, "run_times": {"this_property": ["r²SCAN single point with electric field gradients (4 atoms, 27×27×27 k-mesh, spin-polarised, 800 eV cutoff): 2.2 min on 16 vCPUs (AMD EPYC).", "r²SCAN single point with electric field gradients (4 atoms, 20×20×20 k-mesh, spin-polarised, 800 eV cutoff): 3.4 min on 4 vCPUs (AMD EPYC).", "r²SCAN single point (4 atoms, 16×16×16 k-mesh, spin-polarised): 93 s on 4 vCPUs (AMD EPYC).", "Together these used 56 vCPU-minutes."]}}